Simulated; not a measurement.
{"formula": "Sr2FeO3", "space_group": "Immm", "property": "magnetic ground state among collinear orders", "method": {"name": "r²SCAN+U (U = 2.5 eV on Fe)", "program": "dft", "known_error": "On oxides and halides with a U in our tests, it told rightly whether a magnet has a net moment or is an antiferromagnet in 158 of 184, missed measured ordered moments by 0.3 μB on average, and gave an order to 10 of 11 that really have none."}, "notes": ["The moments are spins alone, and a site's is that within a sphere whose radius is about 0.4 of its atom's shortest bond.", "A label such as O2 counts that element's sites, in the structure's order.", "In our tests on oxides, the gap in r²SCAN with a U missed measured ones by 0.5 eV on average, and was about as often too wide as too narrow."], "caution": "Some of these results are doubtful; see the notes after them.", "values": {"magnetic_order": "antiferromagnetic", "kind_of_order_is_decided_in_this_method": true, "net_moment_μB_per_formula_unit": 0.0, "site_moments_μB": {"Fe": [3.36, -3.36], "O2": [0.08, -0.08]}, "list_of_orders": [{"order": "the ground state's order (spins opposed in all of the Fe–Fe pairs at 3.53 Å, all at 3.94 Å and half at 7.00 Å)", "energy_meV_per_magnetic_atom": -80}, {"order": "spins opposed in half of the Fe–Fe pairs at 3.53 Å, all at 3.94 Å and half at 7.00 Å", "energy_meV_per_magnetic_atom": -70}, {"order": "spins opposed in none of the Fe–Fe pairs at 3.53 Å, all at 3.94 Å and half at 7.00 Å", "energy_meV_per_magnetic_atom": -60}, {"order": "spins opposed in all of the Fe–Fe pairs at 3.53 Å, none at 3.94 Å and half at 7.00 Å", "energy_meV_per_magnetic_atom": -13.9}, {"order": "parallel spins", "energy_meV_per_magnetic_atom": 0}]}, "structure": {"cell": {"a": 3.533, "b": 3.942, "c": 12.936}, "sites": [["Sr", "4i", 0, 0, 0.3504], ["Fe", "2a", 0, 0, 0], ["O", "2d", 0.5, 0, 0.5], ["O", "4i", 0, 0, 0.1571]], "relaxed_in": "r²SCAN+U (U = 2.5 eV on Fe)", "starting_structure": "a calculated one from the Materials Project"}, "ground_state": {"method": "r²SCAN+U", "program": "dft", "energy_above_hull_meV_per_atom": 6}, "notes_on_the_results": {"notes": ["By their coarse meshes of k-points, the list's energies can be several meV off.", "The lowest calculated mixture of competing phases rests on the fitted energy of Fe, with which that metal's compounds are usually off by 0.1 eV for each of its atoms, and seldom by over 0.3. Alloys and other metal-rich compounds of Fe are left out in r²SCAN+U, and one of them might lower the mixture.", "Spins are opposed in all of the Fe–Fe pairs at 3.53 Å and in all at 3.94 Å. The spins form alternating (110) layers, 2.6 Å apart. The pairs that O bridges at over 140° are Fe–O–Fe at 3.94 Å (180°), all opposed.", "This is the lowest state found from eight collinear starts. The list's distances and energies, per Fe, are from rougher runs with fewer k-points, on the structure relaxed from parallel spins. With the two compared states relaxed and with the full k-points, this state lies 80 meV per Fe below parallel spins. The list leaves out further states, from −7.4 up.", "The electrons with a U may settle in several states, and this is the lowest that a search found in this cell."]}}